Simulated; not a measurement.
{"formula": "Fe7Co", "space_group": "P4/mmm", "property": "surface energy and work function", "of": {"face": "(0 0 1)", "terminations": ["2 Fe, with 2 Fe at 1.46 Å and FeCo at 2.87 Å beneath it as cut", "2 Fe, with FeCo at 1.41 Å beneath it as cut"]}, "method": {"name": "r²SCAN on a slab", "program": "dft", "known_error": "In our r²SCAN tests on four faces of Fe and Ni, work functions were 0.25 to 1.0 eV too low, and Fe's mean surface energy matched measurement; other magnets' are untested."}, "notes": ["The slab was started in the crystal's magnetic order, and no other was tried at the face.", "The surface stress is rough: in our test on one face of a metal, it went from 0.8 to 1.9 N/m with the mesh and the thickness.", "The moments are sizes, for each element's outermost atoms, however deep those lie. Each is within a sphere whose radius is about 0.4 of its atom's shortest bond, so a change in that bond at the face changes the value by that alone.", "The cut breaks 68.2 Fe–Fe (2.48 to 2.92 Å) and 6.2 Fe–Co (2.87 Å) bonds per nm², for the two new faces together.", "The slab's two sides differ, so its energy and stress are their means, and any pair of numbers is in the order of the terminations.", "The slab is bare and stoichiometric. A learned potential (PET-OMat) chose its cut and starting positions, from which r²SCAN relaxed it, with its middle held. A reconstruction may have been missed, and no other thickness was tried.", "The remaining notes are on the crystal's structure and ground state.", "r²SCAN puts the magnetic metals Cr, Fe and Co too low in energy beside many of their compounds, so one that has been made can seem unstable, most of all where that element is among its competing phases.", "r²SCAN can give a metal moments that are too large, or that the real one lacks, and can choose the wrong order."], "structure": {"cell": {"a": 4.017, "c": 5.747}, "sites": [["Fe", "1a", 0, 0, 0], ["Fe", "1b", 0, 0, 0.5], ["Fe", "1c", 0.5, 0.5, 0], ["Fe", "4i", 0, 0.5, 0.2544], ["Co", "1d", 0.5, 0.5, 0.5]], "relaxed_in": "r²SCAN", "starting_structure": "a calculated one from the Alexandria database", "slab": {"atoms": 16, "thickness_A": 11.5, "surface_cell": {"a": 4.02, "b": 4.02, "gamma": 90.0}}}, "values": {"mean_surface_energy_J_per_m2": 2.5, "work_function_eV": [3.71, 3.72], "mean_tensile_surface_stress_averaged_over_directions_N_per_m": 1.8, "outer_atoms_move_out_from_slab_middle_A": [{"Fe": -0.03}, {"Fe": -0.03}], "moment_within_spheres_of_topmost_atoms_μB": [{"Fe": 3.2, "Co": 1.96}, {"Fe": 3.2, "Co": 1.94}], "their_moment_within_spheres_in_the_crystal_μB": [{"Fe": 2.79, "Co": 1.93}, {"Fe": 2.83, "Co": 1.93}]}, "ground_state": {"method": "r²SCAN", "program": "dft", "energy_above_hull_meV_per_atom": 7, "magnetic_order": "ferromagnetic"}, "run_times": {"this_property": ["The learned potential PET-OMat, first guess at the structure, which DFT may not use (8 atoms): 8 s on 4 vCPUs (AMD EPYC).", "The learned potential PET-OMat, screening and relaxations of candidate slabs, 3 runs (at most 96 atoms): from 27 s (1 face) to 2.5 min (13 faces) on 16 vCPUs (AMD EPYC), summing to 3.7 min.", "r²SCAN relaxation in a fixed cell, 5 runs (spin-polarised, cell with vacuum): from 28 s (16 atoms, 81 k-points, 5 steps) to 8.0 min (64 atoms, 30 k-points, 5 steps) on 16 vCPUs (AMD EPYC), summing to 16 min.", "r²SCAN single point, 10 runs (spin-polarised): from 18 s (8 atoms, 2,352 k-points) to 6.7 min (64 atoms, 56 k-points, cell with vacuum) on 16 vCPUs (AMD EPYC), summing to 21 min.", "Together these used 11 vCPU-hours.", "These runs were for 5 cuts of its faces together."]}}